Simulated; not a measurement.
{"formula": "La2AlGe3", "space_group": "Pmm2", "property": "electric field gradients and quadrupole couplings", "method": {"name": "r²SCAN", "program": "dft", "known_error": "In our tests on 74 crystals, 83 quadrupole couplings of various elements lay typically 10% from the measured ones, and within 25% four times in five, though small ones can be far off."}, "notes": ["The gradients are for atoms at rest. Vzz is the tensor's principal value of largest size. A coupling is the size of eQVzz/h, for the isotope's tabulated quadrupole moment Q (Stone, IAEA, INDC(NDS)-0833, 2021). A site's number counts its element's sites in the structure's order."], "caution": "Some of these results are doubtful; see the notes after them.", "structure": {"cell": {"a": 4.362, "b": 4.355, "c": 7.544}, "sites": [["La", "1a", 0, 0, 0], ["La", "1b", 0, 0.5, 0.4853], ["Al", "1c", 0.5, 0, 0.661], ["Ge", "1c", 0.5, 0, 0.3325], ["Ge", "1d", 0.5, 0.5, 0.1604], ["Ge", "1d", 0.5, 0.5, 0.8203]], "relaxed_in": "r²SCAN", "starting_structure": "a calculated one from the Alexandria database"}, "values": {"sites": {"La1": {"Vzz_1e21_V_per_m2": 2.44, "asymmetry": 0.93, "isotope": "139La", "quadrupole_coupling_size_MHz": 12.2, "highest_NQR_line_MHz": 2.37}, "La2": {"Vzz_1e21_V_per_m2": 1.43, "asymmetry": 0.13, "isotope": "139La", "quadrupole_coupling_size_MHz": 7.14, "highest_NQR_line_MHz": 1.53}, "Al": {"Vzz_1e21_V_per_m2": 0.43, "asymmetry": 0.79, "Vzz_axis": "along c (towards a neighbouring Ge)", "isotope": "27Al", "quadrupole_coupling_size_MHz": 1.51, "highest_NQR_line_MHz": 0.413}, "Ge1": {"Vzz_1e21_V_per_m2": -6.99, "asymmetry": 0.93, "isotope": "73Ge", "quadrupole_coupling_size_MHz": 33.1, "highest_NQR_line_MHz": 5.11}, "Ge2": {"Vzz_1e21_V_per_m2": -12.3, "asymmetry": 0.13, "isotope": "73Ge", "quadrupole_coupling_size_MHz": 58.2, "highest_NQR_line_MHz": 9.68}, "Ge3": {"Vzz_1e21_V_per_m2": 6.88, "asymmetry": 0.76, "isotope": "73Ge", "quadrupole_coupling_size_MHz": 32.6, "highest_NQR_line_MHz": 5.18}}}, "ground_state": {"method": "r²SCAN", "program": "dft", "energy_above_hull_meV_per_atom": 54, "magnetic_order": "none"}, "notes_on_the_results": {"notes": ["By Löwdin's projections, Al's p orbital along the axis of Vzz holds 0.67 electrons, and the two across it 0.76 each on average. These counts move charge from anions to cations, so they compare only between sites with like neighbours, and to about 0.03 electron. In our tests an imbalance of under 0.2 electron followed the gradient poorly.", "At La1, La2, Ge1, Ge2 and Ge3, a coarser mesh of k-points may change the gradient by up to a quarter, or by 0.04 × 10²¹ V/m² where it is small.", "Where the asymmetry is near 1, Vzz's sign and axis say little.", "The remaining notes are on the crystal's structure and ground state.", "Another structure of this formula, one built by analogy in space group Pnma, lies 48 meV per atom below the crystal."]}, "run_times": {"this_property": ["r²SCAN single point with electric field gradients (6 atoms, 2,704 k-points): 25 s on 16 vCPUs (AMD EPYC).", "r²SCAN single point with electric field gradients (6 atoms, 1,320 k-points): 71 s on 4 vCPUs (Intel Xeon).", "r²SCAN single point (6 atoms, 630 k-points): 50 s on 4 vCPUs (Intel Xeon).", "Together these used 15 vCPU-minutes."]}}